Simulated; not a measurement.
{"formula": "Ca2Co(BO3)2", "space_group": "C2/m", "property": "magnetic ground state among collinear orders", "method": {"name": "r²SCAN+U (U = 2.3 eV on Co)", "program": "dft", "known_error": "On oxides and halides with a U in our tests, it told rightly whether a magnet has a net moment or is an antiferromagnet in 158 of 184, missed measured ordered moments by 0.3 μB on average, and gave an order to 10 of 11 that really have none. Its competing phases and elements may have used any of our builds. Put on one zero, their energies agreed within 0.13 meV per atom in nine of ten, but about one magnetic run in fifty ended in another state."}, "notes": ["The moments are spins alone, and a site's is that within a sphere whose radius is about 0.4 of its atom's shortest bond.", "In our tests on oxides, the gap in r²SCAN with a U missed measured ones by 0.5 eV on average, and was about as often too wide as too narrow."], "caution": "Some of these results are doubtful; see the notes after them.", "values": {"magnetic_order": "antiferromagnetic", "kind_of_order_is_decided_in_this_method": true, "net_moment_μB_per_formula_unit": 0.0, "site_moments_μB": {"Co": [2.63, -2.63]}, "list_of_orders": [{"order": "the ground state's order (spins opposed in half of the Co–Co pairs at 5.01 Å, all at 5.05 Å and all at 5.93 Å)", "energy_meV_per_magnetic_atom": -6.3}, {"order": "spins opposed in half of the Co–Co pairs at 5.01 Å, all at 5.05 Å and none at 5.93 Å", "energy_meV_per_magnetic_atom": -5.5}, {"order": "spins opposed in none of the Co–Co pairs at 5.01 Å, none at 5.05 Å and all at 5.93 Å", "energy_meV_per_magnetic_atom": -0.8}, {"order": "spins opposed in all of the Co–Co pairs at 5.01 Å, none at 5.05 Å and all at 5.93 Å", "energy_meV_per_magnetic_atom": -0.3}, {"order": "parallel spins", "energy_meV_per_magnetic_atom": 0}]}, "structure": {"cell": {"a": 8.651, "b": 5.053, "c": 5.929, "beta": 117.69}, "sites": [["Ca", "4i", 0.2029, 0, 0.6832], ["Co", "2a", 0, 0, 0], ["B", "4i", 0.4497, 0, 0.2422], ["O", "4i", 0.2727, 0, 0.1349], ["O", "8j", 0.0439, 0.2663, 0.2944]], "relaxed_in": "r²SCAN+U (U = 2.3 eV on Co)", "starting_structure": "a calculated one from the Alexandria database"}, "ground_state": {"method": "r²SCAN+U", "program": "dft", "energy_above_hull_meV_per_atom": 20}, "notes_on_the_results": {"notes": ["By their coarse meshes of k-points, the list's energies can be several meV off.", "Spins are opposed in half of the Co–Co pairs at 5.01 Å and in all at 5.05 Å. The spins form alternating (1 1 −1) layers, 3.8 Å apart.", "This is the lowest state found from seven collinear starts. The list's distances and energies, per Co, are from rougher runs with fewer k-points, on the structure relaxed from parallel spins. With the full k-points, and relaxed only where that promised a gain, this state lies 6.3 meV per Co below parallel spins. Relaxing this order promised next to no gain, so its structure is the one to which the parallel start relaxed. The list leaves out further states, from +0.6 up.", "The electrons with a U may settle in several states, and this is the lowest that a search found in this cell."]}}